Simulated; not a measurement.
{"formula": "Cs2TiCu2Po4", "space_group": "C222", "property": "electric field gradients and quadrupole couplings", "method": {"name": "r²SCAN+rVV10", "program": "dft", "known_error": "In our tests on 74 crystals, 83 quadrupole couplings of various elements lay typically 10% from the measured ones, and within 25% four times in five, though small ones can be far off."}, "notes": ["The gradients are for atoms at rest. Vzz is the tensor's principal value of largest size. A coupling is the size of eQVzz/h, for the isotope's tabulated quadrupole moment Q (Stone, IAEA, INDC(NDS)-0833, 2021). A site's number counts its element's sites in the structure's order.", "Spin–orbit coupling is left out, which can move the gradients at and beside Po. In our tests it moved some heavy elements' by next to nothing, and Bi's in Bi₂Se₃ by over half.", "We haven't compared a gradient at Po with measurement, so the known error doesn't cover it.", "The remaining notes are on the crystal's structure and ground state.", "Nearly all the compounds of Po from which the hull is built are copies of like elements' compounds, so a missing competing phase is likelier than usual.", "With spin–orbit coupling a gap in r²SCAN+rVV10 is usually too narrow, so it needn't be nearer the real one than the gap without."], "caution": "Some of these results are doubtful; see the notes after them.", "values": {"sites": {"Cs": {"Vzz_1e21_V_per_m2": -4.96, "asymmetry": 0.08, "isotope": "133Cs", "quadrupole_coupling_size_MHz": 0.411, "highest_NQR_line_MHz": 0.088}, "Ti": {"Vzz_1e21_V_per_m2": -0.051, "asymmetry": 0.93, "isotope": "49Ti", "quadrupole_coupling_size_MHz": 0.305, "highest_NQR_line_MHz": 0.059}, "Cu1": {"Vzz_1e21_V_per_m2": 1.16, "asymmetry": 0.36, "Vzz_axis": "along b", "isotope": "63Cu", "quadrupole_coupling_size_MHz": 6.17, "highest_NQR_line_MHz": 3.15}, "Cu2": {"Vzz_1e21_V_per_m2": 1.17, "asymmetry": 0.34, "Vzz_axis": "along b", "isotope": "63Cu", "quadrupole_coupling_size_MHz": 6.21, "highest_NQR_line_MHz": 3.16}, "Po": {"Vzz_1e21_V_per_m2": 27.5, "asymmetry": 0.74}}}, "structure": {"cell": {"a": 6.294, "b": 15.478, "c": 6.293}, "sites": [["Cs", "4k", 0.25, 0.25, 0.7487], ["Ti", "2a", 0, 0, 0], ["Cu", "2b", 0, 0.5, 0], ["Cu", "2d", 0, 0, 0.5], ["Po", "8l", 0.2515, 0.0983, 0.251]], "relaxed_in": "r²SCAN+rVV10", "starting_structure": "a guess, made by putting other elements into another crystal's structure, with its cell estimated from like compounds, by learned potentials and a fit to DFT's volumes"}, "ground_state": {"method": "r²SCAN+rVV10", "program": "dft", "energy_above_hull_meV_per_atom": 0, "magnetic_order": "none"}, "notes_on_the_results": {"notes": ["By Löwdin's projections, Cu1's d orbitals hold 9.81 electrons, and dxy + dx²−y² − (dxz + dyz)/2 − dz² is −0.01, with z along the axis of Vzz; Cu2's d orbitals hold 9.81 electrons, and dxy + dx²−y² − (dxz + dyz)/2 − dz² is −0.01, with z along the axis of Vzz. These counts move charge from anions to cations, so they compare only between sites with like neighbours, and to about 0.03 electron. A positive imbalance makes Vzz more positive, but uneven p orbitals, which aren't counted, often outweigh it.", "Where the asymmetry is near 1, Vzz's sign and axis say little.", "The remaining notes are on the crystal's structure and ground state.", "Spin–orbit coupling narrows the gap in r²SCAN+rVV10 little, if at all. In our tests on such compounds of Pb, Bi or Po, that gap was typically 20 to 30% narrower than HSE06's, which may itself be too wide."]}, "run_times": {"this_property": ["r²SCAN+rVV10 single point with electric field gradients (9 atoms, 120 k-points): 56 s on 4 vCPUs (Intel Xeon).", "r²SCAN+rVV10 single point (9 atoms, 120 k-points): 75 s on 4 vCPUs (Intel Xeon).", "Together these used 8.7 vCPU-minutes."]}}